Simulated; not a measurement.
{"formula": "Cu2HfTe3", "space_group": "C2/m", "property": "orbital make-up of the electronic states", "method": {"name": "r²SCAN, with Löwdin's projections of the states", "program": "our DFT code", "known_error": "In our tests on 61 crystals, our DFT code and VASP agreed within 0.05 eV on a centre and 1 point on a share nine times in ten, but another choice of orbitals often changes a share by 10 to 60% of itself, and typically moves a centre by 0.1 eV, or by 0.3 for an early metal's d and 0.7 for a metal's p."}, "notes": ["Our DFT code projects the states on free atoms' orbitals, made orthogonal by Löwdin's method, and our own script averages over energy, so counts and shares are approximate.", "A shell's centre is the mean energy of the middle 80% of its filled states, over all its element's atoms, and its marks are the means around their 10% and 90% points. Its count includes its share of the bonds, so a formally empty shell has one too.", "Energies are from the valence-band top, and states are counted down to −12 eV, or −17 for Hf 5d, Te 5s and Te 5p. A shell may have gaps between its marks, so its centre is a mean and needn't be a level. Weight in a distant band can pull a mark far out, and the centre too.", "The shares of the highest filled and the lowest empty state are means over any states that are degenerate with them. Those within 0.3 eV can differ, since a flatter band nearby can outweigh that state.", "The rest of the states lies in shells that aren't named, such as most elements' outer s, or in no orbital, as between the atoms. Most metals' empty p shells aren't projected on, so their neighbours' counts and shares take in part of that weight.", "These states are calculated without spin–orbit coupling, which would split Hf 5d and Te 5p, and could mix or swap the make-up of the band edges.", "The remaining notes are on the crystal's structure and ground state.", "The ground state's two gaps alone don't show whether spin–orbit coupling has inverted the bands.", "r²SCAN puts Cu's and Ag's filled d levels too high, so such a compound's gap is typically 0.6 to 1.1 eV too narrow, and can close."], "structure": {"cell": {"a": 20.421, "b": 4.079, "c": 7.314, "beta": 98.89}, "sites": [["Cu", "4i", 0.0487, 0, 0.1492], ["Cu", "4i", 0.2859, 0, 0.5752], ["Hf", "4i", 0.3535, 0, 0.9469], ["Te", "4i", 0.0807, 0, 0.8226], ["Te", "4i", 0.2496, 0, 0.2176], ["Te", "4i", 0.4152, 0, 0.6389]], "relaxed_in": "r²SCAN", "starting_structure": "a measured one from the Crystallography Open Database"}, "values": {"filled_shells": {"Cu 3d": {"electrons_per_atom": 9.8, "centre_eV": -2.96, "lower_mark_eV": -4.1, "upper_mark_eV": -1.7}, "Hf 5d": {"electrons_per_atom": 3.0, "centre_eV": null, "lower_mark_eV": null, "upper_mark_eV": -1.1}, "Te 5s": {"electrons_per_atom": 1.8, "centre_eV": -11.77, "lower_mark_eV": -12.5, "upper_mark_eV": -7.9}, "Te 5p": {"electrons_per_atom": 4.5, "centre_eV": -3.34, "lower_mark_eV": -5.5, "upper_mark_eV": -1.2}}, "shares_within_0.3_eV_of_the_valence_band_top_percent": {"Te 5p": 63, "Cu 3d": 18, "Hf 5d": 16, "the rest": 3}, "shares_within_0.3_eV_of_the_conduction_band_bottom_percent": {"Hf 5d": 70, "Te 5p": 14, "Cu 3d": 5, "Te 5s": 2, "the rest": 9}, "shares_of_the_highest_filled_state_percent": {"Te 5p": 66, "Cu 3d": 16, "Hf 5d": 16, "the rest": 2}, "shares_of_the_lowest_empty_state_percent": {"Hf 5d": 70, "Te 5p": 15, "Cu 3d": 4, "Te 5s": 2, "the rest": 10}}, "ground_state": {"method": "r²SCAN", "program": "our DFT code", "energy_above_hull_meV_per_atom": 0, "magnetic_order": "none"}, "notes_on_the_results": {"notes": ["Part of Hf 5d lies far down, among the s bands, which pull its lower mark down to −8.6 eV, and can pull its centre too, which comes out at −3.16 eV, so neither is given as a value."]}, "run_times": {"this_property": ["Our DFT code, r²SCAN single point with density of states (12 atoms, 256 k-points, 1,568-point k-mesh for the density of states): 97 s on 16 vCPUs (AMD EPYC)."]}}